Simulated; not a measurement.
{"material": "amorphous SiO₂/largely crystalline HfO₂ with an oxide layer of Sn, at 10.9×10¹⁴ cations/cm²", "family": "thinner and thicker dipole layers between amorphous silica and largely crystalline hafnia", "design": {"dopant": "Sn", "codopant": null, "share": 50, "cations": 12}, "added_cations_1e14_per_cm2": {"Sn": 10.88}, "method": "Learned potentials made this structure. NEP89 quenched the two films, and PET-MAD relaxed them, and then, with every mass set to 25 u, melted the middle of the stack at 5000 K, held it at 3200 K for 4.5 ps, cooled it to 1400 K in 9 ps and then to 100 K, and relaxed it. r²SCAN at 500 eV (PAW, Γ point, dipole correction) then relaxed it for up to 12 steps, towards 0.12 eV/Å. Atoms tagged 0 stayed where the potentials put them, and those tagged 2 moved as one body. The undoped stacks' and crystalline oxides' values were calculated beforehand in the DFT code, with the same PAW files. A threshold shift is the vacuum step of a blank, which is the same stack with a layer of HfO₂, less this stack's. The blank's layer has as many cations as this one. What HSE06 adds to the blank is taken from a blank with eight. No cell was tested for whether bonds still join the silica to the hafnia.", "check_against_measurements": "At this dose the method failed its check. With La, Al and Y, mean shifts from the blank were 0.37 V off, where predicting no shift gives 0.29, though the three came out in the measured order. From the stack with no layer, which wasn't the check's zero, they were 0.20 V off. The measured values were interpolated or scaled from other doses, and the other elements and quantities are unchecked at this one. No measured shift was compared for Sn.", "limits": "There is no silicon channel, gate metal or fixed charge, and the layer was put at the interface by hand. The potentials have no explicit long-range electrostatics. PET-MAD's energies favour large dipoles more than r²SCAN's do, so it probably exaggerates differences between layers. The slab's free faces can set its gap. The melt's height is fixed by an assumed volume for each oxide, which the added thickness mostly repeats.", "note": "This is one small glass. Its step scatters from glass to glass by 0.6 to 1.2 V, depending on the layer, so only the mean of many is a prediction. A state's shares are as the DFT code divides it among the atoms, and another division would give other shares.", "zero_of_the_shifts": "The blank only adds HfO₂ to HfO₂, which should shift nothing, yet its vacuum step lies 0.41 ± 0.05 V from that of the stack with no layer, for an unknown cause. So the zero of these shifts is unsure by about that much, and those from the blank were mostly more negative than the measured ones.", "threshold_shift_of_all_cells_V": {"mean": 0.073, "standard_error": 0.07, "cells": 122, "mean_from_the_stack_with_no_layer": 0.473}, "r2SCAN": {"vacuum_step_hafnia_less_silica_eV": -2.781, "slab_gap_eV": 1.378, "highest_filled_state_shares": {"Si": 0.03, "O": 0.96, "Hf": 0.0, "Sn": 0.01}, "lowest_empty_state_shares": {"Si": 0.02, "O": 0.6, "Hf": 0.03, "Sn": 0.35}, "threshold_shift_V": 0.984, "largest_force_left_eV_per_angstrom": 0.109, "dopants": {"Sn": {"effective_coordination_number": 5.07, "oxygen_bond_angstrom": 2.032, "share_of_its_oxygens_on_Si": 0.42, "share_of_its_oxygens_on_Hf": 0.53}}, "Si_O_Si_bridges": 38, "oxygens_on_one_Si": 20, "O_O_bonds": 0}, "structure_from_the_learned_potentials": {"cell_angstrom": [10.5, 10.5, 31.0], "elements": "Si O Si O O O O Si Si Si O Si Si O O O O O Si O O O Si Si O O Si O O Si Si O Si O O O O O Si O O Si O O O O O Si Si O O O O Si Si O O O O O O Si Si O O O O Si O Si O O O Hf Hf O Hf Hf O Hf Hf O O O O O O O O O Hf Hf Hf O O O O O O O Hf Hf Hf Hf O O O O Hf O O O Hf O O Hf O O O O O Hf O O O O O Hf O O O O Hf O Hf Hf Hf Hf O O O O O Hf Sn Sn O Sn O Sn Sn O O Sn Sn O O O O Sn O O O O O O Sn O Sn O Sn O O Sn O O O O O O", "tags": "111110010000110110011101010101100001001110000101001011000001110010111011222111211211211111222111121211121212111112122212112122121112111112111221111111111111111111111111111111111111", "positions_angstrom": [[5.754, 6.463, 11.488], [0.093, 7.826, 13.789], [2.096, 4.679, 12.053], [4.738, 5.32, 15.243], [7.36, 0.5, 9.991], [4.228, 0.771, 6.053], [3.615, 0.023, 8.408], [0.185, 3.607, 10.231], [8.544, 1.323, 6.169], [1.654, 8.799, 6.673], [7.317, 7.693, 6.15], [6.32, 3.353, 6.205], [5.042, 5.163, 16.83], [7.122, 2.98, 10.279], [10.498, 6.438, 8.594], [2.968, 4.929, 10.736], [9.804, 7.413, 11.201], [3.289, 8.769, 6.504], [4.272, 9.977, 7.023], [7.259, 6.345, 11.068], [9.556, 4.697, 10.392], [5.296, 9.968, 13.784], [1.027, 1.058, 5.884], [5.828, 2.974, 9.253], [3.034, 5.487, 8.07], [4.748, 1.9, 9.868], [7.544, 6.204, 6.793], [1.072, 3.483, 11.656], [8.376, 9.32, 8.033], [4.616, 4.539, 13.791], [8.835, 5.498, 14.777], [3.107, 3.1, 7.179], [0.102, 6.146, 7.015], [7.594, 2.522, 5.621], [7.888, 10.376, 5.753], [8.663, 1.257, 12.254], [9.104, 5.886, 6.486], [1.35, 9.315, 8.215], [4.685, 1.08, 11.24], [9.749, 10.1, 9.848], [3.56, 1.551, 12.347], [2.081, 4.222, 7.714], [1.308, 1.248, 7.49], [0.946, 4.78, 6.707], [2.177, 1.953, 5.106], [4.66, 9.959, 11.194], [8.712, 1.345, 7.814], [4.583, 9.047, 12.539], [7.343, 9.203, 6.753], [6.665, 4.953, 6.213], [2.768, 0.186, 15.007], [1.139, 9.95, 5.626], [5.506, 7.759, 12.449], [3.904, 5.431, 9.509], [8.544, 0.18, 8.937], [5.803, 9.532, 7.145], [6.145, 2.661, 7.684], [0.892, 7.412, 6.365], [7.179, 6.339, 8.372], [10.243, 4.886, 15.478], [1.268, 3.694, 9.021], [7.454, 1.627, 11.169], [2.012, 0.276, 8.601], [4.918, 3.121, 5.368], [7.624, 4.435, 14.777], [10.025, 1.533, 5.524], [1.922, 0.704, 10.146], [10.307, 6.77, 12.561], [5.098, 4.385, 9.269], [3.613, 2.255, 5.879], [4.688, 6.667, 10.234], [6.087, 1.45, 12.056], [1.979, 9.713, 24.045], [8.985, 8.042, 25.175], [0.246, 5.605, 23.567], [0.224, 6.552, 21.531], [8.936, 2.709, 22.951], [4.971, 7.891, 17.924], [8.994, 4.616, 24.072], [2.075, 2.857, 18.973], [5.593, 7.968, 21.405], [7.236, 6.797, 25.303], [5.243, 1.895, 20.997], [7.27, 1.319, 22.855], [5.483, 1.65, 24.749], [0.233, 9.17, 21.929], [3.856, 8.95, 21.823], [9.132, 4.937, 19.185], [3.798, 6.006, 17.594], [5.332, 9.649, 19.87], [3.726, 0.314, 24.582], [7.227, 0.314, 24.594], [5.482, 8.05, 25.168], [3.502, 6.307, 21.672], [3.754, 3.668, 22.558], [8.063, 9.714, 17.198], [1.873, 2.028, 20.791], [3.738, 9.236, 25.885], [0.113, 7.111, 17.463], [8.986, 1.646, 24.765], [0.273, 0.53, 20.894], [9.358, 0.535, 14.078], [3.854, 0.301, 20.785], [3.746, 5.608, 23.565], [5.131, 6.719, 19.794], [1.984, 1.65, 24.747], [7.079, 1.404, 18.854], [1.974, 7.143, 23.368], [0.183, 6.26, 19.44], [3.614, 1.052, 22.711], [0.185, 9.792, 15.563], [1.543, 4.724, 19.706], [1.997, 2.756, 22.967], [5.496, 4.622, 24.062], [2.001, 10.011, 20.408], [0.225, 0.312, 24.592], [5.476, 7.142, 23.363], [3.735, 6.795, 25.306], [0.033, 2.57, 18.583], [0.231, 9.232, 25.894], [7.291, 9.081, 21.387], [7.439, 9.89, 19.266], [7.225, 9.235, 25.894], [3.894, 3.86, 19.317], [1.995, 4.62, 24.064], [0.236, 6.791, 25.312], [7.252, 3.79, 22.469], [7.25, 5.606, 23.565], [0.252, 3.742, 22.568], [3.828, 1.347, 18.811], [9.288, 10.052, 19.96], [5.484, 9.715, 24.033], [7.336, 6.074, 19.38], [6.873, 8.023, 18.75], [8.601, 2.943, 19.208], [9.06, 8.135, 21.584], [5.581, 2.681, 22.933], [1.982, 8.045, 25.174], [5.08, 0.894, 16.088], [9.25, 2.135, 20.913], [0.264, 1.198, 22.783], [8.988, 7.139, 23.367], [8.979, 9.709, 24.048], [2.002, 8.131, 21.536], [5.46, 2.62, 19.148], [8.784, 6.395, 9.76], [9.191, 5.789, 13.249], [0.084, 3.001, 16.538], [1.622, 4.3, 17.055], [9.339, 8.441, 16.173], [6.939, 2.924, 15.768], [5.423, 3.524, 17.078], [3.046, 8.774, 12.894], [6.597, 9.922, 15.507], [4.312, 1.211, 14.121], [6.284, 5.933, 17.503], [7.441, 1.216, 14.955], [8.448, 6.768, 15.703], [2.32, 7.511, 15.434], [1.624, 9.048, 14.221], [5.211, 3.039, 14.31], [0.501, 10.488, 12.949], [2.042, 7.293, 19.678], [5.37, 5.208, 12.548], [6.831, 4.032, 19.546], [8.269, 9.34, 14.572], [3.264, 0.363, 16.998], [3.052, 4.333, 13.372], [3.35, 5.707, 19.775], [9.014, 7.375, 19.742], [0.221, 0.669, 11.112], [8.506, 2.994, 17.08], [7.196, 6.421, 21.471], [1.315, 6.067, 16.181], [10.196, 2.052, 14.923], [3.437, 9.139, 17.829], [5.616, 8.417, 16.2], [1.886, 1.768, 17.185], [1.239, 5.974, 12.465], [9.912, 2.195, 10.195]]}, "structure_after_r2SCAN": {"cell_angstrom": [10.5, 10.5, 31.0], "elements": "Si O Si O O O O Si Si Si O Si Si O O O O O Si O O O Si Si O O Si O O Si Si O Si O O O O O Si O O Si O O O O O Si Si O O O O Si Si O O O O O O Si Si O O O O Si O Si O O O Hf Hf O Hf Hf O Hf Hf O O O O O O O O O Hf Hf Hf O O O O O O O Hf Hf Hf Hf O O O O Hf O O O Hf O O Hf O O O O O Hf O O O O O Hf O O O O Hf O Hf Hf Hf Hf O O O O O Hf Sn Sn O Sn O Sn Sn O O Sn Sn O O O O Sn O O O O O O Sn O Sn O Sn O O Sn O O O O O O", "tags": "111110010000110110011101010101100001001110000101001011000001110010111011222111211211211111222111121211121212111112122212112122121112111112111221111111111111111111111111111111111111", "positions_angstrom": [[5.671, 6.791, 11.36], [-0.011, 7.886, 13.98], [1.938, 4.884, 12.013], [4.496, 5.768, 14.984], [7.322, 0.528, 9.952], [4.228, 0.771, 6.053], [3.615, 0.023, 8.408], [0.113, 3.743, 10.183], [8.544, 1.323, 6.169], [1.654, 8.799, 6.673], [7.317, 7.693, 6.15], [6.32, 3.353, 6.205], [4.702, 5.67, 16.58], [7.03, 3.064, 10.192], [10.498, 6.438, 8.594], [2.78, 5.326, 10.73], [9.829, 7.571, 11.203], [3.289, 8.769, 6.504], [4.272, 9.977, 7.023], [7.198, 6.811, 10.99], [9.461, 4.816, 10.4], [4.972, 10.307, 13.647], [1.027, 1.058, 5.884], [5.733, 3.093, 9.189], [3.034, 5.487, 8.07], [4.62, 2.018, 9.71], [7.544, 6.204, 6.793], [0.995, 3.641, 11.605], [8.376, 9.32, 8.033], [4.496, 4.889, 13.6], [8.332, 5.936, 14.702], [3.107, 3.1, 7.179], [0.102, 6.146, 7.015], [7.594, 2.522, 5.621], [7.888, 10.376, 5.753], [8.489, 1.512, 12.151], [9.104, 5.886, 6.486], [1.35, 9.315, 8.215], [4.485, 1.24, 11.084], [9.738, 10.142, 9.876], [3.361, 1.842, 12.129], [2.081, 4.222, 7.714], [1.308, 1.248, 7.49], [0.946, 4.78, 6.707], [2.177, 1.953, 5.106], [4.39, 10.13, 11.078], [8.712, 1.345, 7.814], [4.309, 9.286, 12.454], [7.343, 9.203, 6.753], [6.665, 4.953, 6.213], [2.48, 0.699, 14.857], [1.139, 9.95, 5.626], [5.259, 8.015, 12.378], [3.833, 5.587, 9.504], [8.544, 0.18, 8.937], [5.803, 9.532, 7.145], [6.145, 2.661, 7.684], [0.892, 7.412, 6.365], [7.179, 6.339, 8.372], [9.728, 5.374, 15.443], [1.256, 3.758, 9.032], [7.288, 1.714, 11.063], [2.012, 0.276, 8.601], [4.918, 3.121, 5.368], [7.142, 4.87, 14.721], [10.025, 1.533, 5.524], [1.925, 0.752, 10.132], [10.117, 6.923, 12.611], [5.015, 4.502, 9.364], [3.613, 2.255, 5.879], [4.633, 6.882, 10.085], [5.895, 1.558, 11.915], [1.438, 10.547, 23.747], [8.444, 8.876, 24.877], [-0.295, 6.439, 23.268], [-0.317, 7.304, 21.198], [8.402, 3.53, 22.659], [4.448, 8.362, 17.514], [8.454, 5.45, 23.774], [1.666, 3.546, 18.656], [5.132, 8.83, 21.011], [6.695, 7.631, 25.005], [4.707, 2.724, 20.791], [6.741, 2.152, 22.566], [4.942, 2.483, 24.451], [-0.276, 9.947, 21.608], [3.338, 9.691, 21.511], [8.644, 5.661, 18.865], [3.426, 6.488, 17.282], [4.96, 10.616, 19.845], [3.185, 1.148, 24.284], [6.686, 1.147, 24.295], [4.942, 8.884, 24.87], [2.821, 7.032, 21.375], [3.214, 4.486, 22.292], [7.647, 10.152, 16.957], [1.391, 2.809, 20.498], [3.197, 10.07, 25.587], [-0.254, 7.636, 17.099], [8.445, 2.48, 24.467], [-0.217, 1.308, 20.592], [9.132, 0.947, 13.948], [3.34, 1.095, 20.562], [3.205, 6.442, 23.267], [4.546, 7.411, 19.538], [1.444, 2.484, 24.449], [6.606, 2.12, 18.583], [1.433, 7.977, 23.07], [-0.317, 6.982, 19.093], [3.039, 1.861, 22.432], [-0.132, 10.203, 15.409], [1.044, 5.451, 19.231], [1.456, 3.579, 22.679], [4.955, 5.456, 23.764], [1.507, 10.781, 20.099], [-0.316, 1.146, 24.294], [4.935, 7.976, 23.064], [3.194, 7.629, 25.008], [-0.374, 3.312, 18.336], [-0.31, 10.066, 25.595], [6.899, 9.856, 21.092], [6.972, 10.614, 18.993], [6.684, 10.068, 25.596], [3.426, 4.565, 19.123], [1.454, 5.454, 23.766], [-0.305, 7.625, 25.014], [6.722, 4.625, 22.186], [6.71, 6.44, 23.267], [-0.286, 4.569, 22.269], [3.406, 2.092, 18.556], [8.833, 10.875, 19.584], [4.944, 10.548, 23.735], [6.856, 6.781, 19.123], [6.164, 8.765, 18.639], [8.164, 3.657, 18.908], [8.605, 8.855, 21.244], [5.053, 3.535, 22.672], [1.441, 8.879, 24.876], [4.831, 1.405, 15.898], [8.747, 2.915, 20.638], [-0.256, 2.002, 22.478], [8.447, 7.972, 23.069], [8.438, 10.543, 23.75], [1.502, 8.893, 21.192], [5.025, 3.355, 18.957], [8.769, 6.543, 9.727], [8.818, 6.141, 13.19], [-0.265, 3.515, 16.279], [1.372, 4.79, 16.569], [8.978, 8.866, 15.953], [6.539, 3.248, 15.622], [5.046, 4.059, 16.898], [2.768, 9.045, 12.836], [6.329, 10.314, 15.255], [4.051, 1.598, 13.914], [5.89, 6.517, 17.282], [7.21, 1.598, 14.779], [7.936, 7.256, 15.54], [2.161, 8.065, 15.49], [1.404, 9.453, 14.195], [5.032, 3.382, 14.127], [0.293, 10.694, 12.892], [1.526, 8.022, 19.338], [5.283, 5.491, 12.357], [6.407, 4.746, 19.333], [8.003, 9.719, 14.324], [2.945, 1.024, 16.818], [2.955, 4.531, 13.248], [2.82, 6.406, 19.498], [8.517, 8.155, 19.333], [0.21, 0.818, 11.026], [8.147, 3.4, 16.83], [6.711, 7.224, 21.167], [0.922, 6.576, 15.743], [9.962, 2.532, 14.667], [3.182, 9.836, 17.697], [5.247, 8.855, 15.875], [1.408, 2.251, 17.01], [0.992, 6.025, 12.68], [9.88, 2.311, 10.124]]}, "run_times": ["melt and quench of 2 cells with the learned potential PET-MAD, 64 runs (180 atoms): 2,368 to 6,278 s each on 4 vCPUs (AMD EPYC, Intel Xeon).", "r²SCAN relaxation, 126 runs (180 atoms): 95 to 953 s each on 16 vCPUs (AMD EPYC, Intel Xeon).", "HSE06 single point, 4 runs (180 atoms): 495 to 912 s each on 16 vCPUs (AMD EPYC, Intel Xeon)."]}